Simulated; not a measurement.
{"formula": "MgZn3O4", "space_group": "Pmn2_1", "property": "Raman spectrum", "method": {"name": "harmonic modes at Γ, from force constants, Born charges and Raman tensors by perturbation theory in r²SCAN, with Placzek's formula for a powder's areas at 532 nm and 300 K, off resonance", "program": "The DFT code, with our own scripts for the modes, their symmetries and their areas", "known_error": "In our tests on 40 insulators, half of 110 measured Raman lines were met within 1.4%, and nine in ten within 7%; the line of largest area was the one that is measured strongest in 8 of 10 crystals (whose spectra we took from memory), and no efficiency was set against a measured one."}, "notes": ["Strongest means of largest area. Widths aren't calculated, and a narrow line may stand taller.", "Only a few kinds of bond are examined in naming a mode's motion, so it may also stretch others.", "The remaining notes are on the crystal's structure and ground state.", "The gap of an oxide of Zn, Cd, In or tetravalent Sn in r²SCAN is often half the real one."], "caution": "Some of these results are doubtful; see the notes after them.", "values": {"lines_allowed_by_symmetry": 45, "strongest_line_cm-1": 93, "strongest_line_percent_of_area": 12, "strongest_line_efficiency_1e-9_per_cm_per_sr": 5.6, "total_efficiency_1e-9_per_cm_per_sr": 45, "lines": [{"frequency_cm-1": 93, "symmetry": "A2", "area_percent_of_strongest": 100, "kinetic_energy_and_motion": "Zn 85%"}, {"frequency_cm-1": 103, "symmetry": "A1", "area_percent_of_strongest": 89, "kinetic_energy_and_motion": "Zn 82%"}, {"frequency_cm-1": 109, "symmetry": "A2", "area_percent_of_strongest": 19, "kinetic_energy_and_motion": "Zn 70%, O 18%"}, {"frequency_cm-1": 126, "symmetry": "A2", "area_percent_of_strongest": 2, "kinetic_energy_and_motion": "Zn 89%"}, {"frequency_cm-1": 128, "symmetry": "B2", "area_percent_of_strongest": 7, "kinetic_energy_and_motion": "Zn 90%"}, {"frequency_cm-1": 131, "symmetry": "B1", "area_percent_of_strongest": 2, "kinetic_energy_and_motion": "Zn 89%"}, {"frequency_cm-1": 148, "symmetry": "A1", "area_percent_of_strongest": 11, "kinetic_energy_and_motion": "Zn 74%"}, {"frequency_cm-1": 150, "symmetry": "B1", "area_percent_of_strongest": 12, "kinetic_energy_and_motion": "Zn 85%"}, {"frequency_cm-1": 161, "symmetry": "B2", "area_percent_of_strongest": "<1", "kinetic_energy_and_motion": "Zn 60%, Mg 22%, O 17%"}, {"frequency_cm-1": 174, "symmetry": "A2", "area_percent_of_strongest": 4, "kinetic_energy_and_motion": "Zn 92%"}, {"frequency_cm-1": 180, "symmetry": "A1", "area_percent_of_strongest": 3, "kinetic_energy_and_motion": "Zn 84%"}, {"frequency_cm-1": 180, "symmetry": "B1", "area_percent_of_strongest": 3, "kinetic_energy_and_motion": "Zn 85%"}, {"frequency_cm-1": 195, "symmetry": "B2", "area_percent_of_strongest": 3, "kinetic_energy_and_motion": "Zn 85%"}, {"frequency_cm-1": 212, "symmetry": "A1", "area_percent_of_strongest": 21, "kinetic_energy_and_motion": "Zn 82%"}, {"frequency_cm-1": 217, "symmetry": "B2", "area_percent_of_strongest": "<1", "kinetic_energy_and_motion": "Zn 91%"}, {"frequency_cm-1": 287, "symmetry": "A1", "area_percent_of_strongest": 2, "kinetic_energy_and_motion": "Mg 41%, Zn 39%, O 20%"}, {"frequency_cm-1": 293, "symmetry": "A2", "area_percent_of_strongest": "<1", "kinetic_energy_and_motion": "Mg 45%, O 30%, Zn 25%"}, {"frequency_cm-1": 298, "symmetry": "B2", "area_percent_of_strongest": 6, "kinetic_energy_and_motion": "Mg 42%, Zn 32%, O 26%"}, {"frequency_cm-1": 306, "symmetry": "B1", "area_percent_of_strongest": 4, "kinetic_energy_and_motion": "Zn 41%, Mg 40%, O 19%"}, {"frequency_cm-1": 316, "symmetry": "A1", "area_percent_of_strongest": 8, "kinetic_energy_and_motion": "Zn 41%, Mg 40%, O 19%"}, {"frequency_cm-1": 321, "symmetry": "B2", "area_percent_of_strongest": "<1", "kinetic_energy_and_motion": "Mg 42%, Zn 40%, O 18%"}, {"frequency_cm-1": 410, "symmetry": "A1", "area_percent_of_strongest": 72, "kinetic_energy_and_motion": "O 72%, Mg 20%; stretches Zn–O"}, {"frequency_cm-1": 418, "symmetry": "B2", "area_percent_of_strongest": 45, "kinetic_energy_and_motion": "O 86%; stretches Zn–O"}, {"frequency_cm-1": 423, "symmetry": "B1", "area_percent_of_strongest": 25, "kinetic_energy_and_motion": "O 80%; stretches Zn–O"}, {"frequency_cm-1": 424, "symmetry": "A2", "area_percent_of_strongest": 71, "kinetic_energy_and_motion": "O 86%; stretches Zn–O"}, {"frequency_cm-1": 430, "symmetry": "A2", "area_percent_of_strongest": 1, "kinetic_energy_and_motion": "O 89%; stretches Zn–O"}, {"frequency_cm-1": 435, "symmetry": "A1", "area_percent_of_strongest": 71, "kinetic_energy_and_motion": "O 87%; stretches Zn–O"}, {"frequency_cm-1": 449, "symmetry": "B2", "area_percent_of_strongest": 6, "kinetic_energy_and_motion": "O 80%; stretches Zn–O"}, {"frequency_cm-1": 465, "symmetry": "B1", "area_percent_of_strongest": 2, "kinetic_energy_and_motion": "O 89%; stretches Zn–O"}, {"frequency_cm-1": 475, "symmetry": "A2", "area_percent_of_strongest": 48, "kinetic_energy_and_motion": "O 86%; stretches Zn–O"}, {"frequency_cm-1": 480, "symmetry": "A1", "area_percent_of_strongest": 14, "kinetic_energy_and_motion": "O 93%; stretches Zn–O"}, {"frequency_cm-1": 480, "symmetry": "B2", "area_percent_of_strongest": "<1", "kinetic_energy_and_motion": "O 73%, Mg 22%; stretches Mg–O and Zn–O"}, {"frequency_cm-1": 485, "symmetry": "B1", "area_percent_of_strongest": 8, "kinetic_energy_and_motion": "O 94%; stretches Zn–O"}, {"frequency_cm-1": 496, "symmetry": "A1", "area_percent_of_strongest": 38, "kinetic_energy_and_motion": "O 94%; stretches Mg–O and Zn–O"}, {"frequency_cm-1": 511, "symmetry": "B2", "area_percent_of_strongest": 4, "kinetic_energy_and_motion": "O 85%; stretches Zn–O"}, {"frequency_cm-1": 517, "symmetry": "B1", "area_percent_of_strongest": 2, "kinetic_energy_and_motion": "O 97%; stretches Zn–O"}, {"frequency_cm-1": 523, "symmetry": "A2", "area_percent_of_strongest": "<1", "kinetic_energy_and_motion": "O 82%; stretches Zn–O and Mg–O"}, {"frequency_cm-1": 525, "symmetry": "A1", "area_percent_of_strongest": 16, "kinetic_energy_and_motion": "O 81%, Mg 18%; stretches Mg–O and Zn–O"}, {"frequency_cm-1": 530, "symmetry": "B1", "area_percent_of_strongest": 4, "kinetic_energy_and_motion": "O 69%, Mg 30%; stretches Mg–O"}, {"frequency_cm-1": 535, "symmetry": "B2", "area_percent_of_strongest": "<1", "kinetic_energy_and_motion": "O 96%"}, {"frequency_cm-1": 538, "symmetry": "A1", "area_percent_of_strongest": 12, "kinetic_energy_and_motion": "O 73%, Mg 26%; stretches Mg–O"}, {"frequency_cm-1": 550, "symmetry": "B2", "area_percent_of_strongest": 8, "kinetic_energy_and_motion": "O 90%; stretches Zn–O"}, {"frequency_cm-1": 553, "symmetry": "A1", "area_percent_of_strongest": 45, "kinetic_energy_and_motion": "O 94%; stretches Zn–O"}, {"frequency_cm-1": 564, "symmetry": "A2", "area_percent_of_strongest": 15, "kinetic_energy_and_motion": "O 78%, Mg 20%; stretches Zn–O"}, {"frequency_cm-1": 570, "symmetry": "B2", "area_percent_of_strongest": 5, "kinetic_energy_and_motion": "O 80%, Mg 19%; stretches Mg–O and Zn–O"}], "optical_modes_by_where_symmetry_allows_them": {"Raman": "10A2", "Raman and infrared": "13A1 + 9B1 + 13B2"}, "mean_electronic_permittivity": 3.78}, "structure": {"cell": {"a": 6.486, "b": 5.617, "c": 5.187}, "sites": [["Mg", "2a", 0, 0.1659, 0], ["Zn", "2a", 0, 0.8307, 0.4997], ["Zn", "4b", 0.2499, 0.3342, 0.5], ["O", "2a", 0, 0.1657, 0.6195], ["O", "2a", 0, 0.8339, 0.1175], ["O", "4b", 0.2487, 0.3326, 0.1178]], "relaxed_in": "r²SCAN", "starting_structure": "a calculated one from the Alexandria database"}, "ground_state": {"method": "r²SCAN", "program": "dft", "energy_above_hull_meV_per_atom": 24, "magnetic_order": "none"}, "notes_on_the_results": {"notes": ["The line at 103 cm⁻¹ is 89% as strong as the strongest, so a small error could make them change places.", "In the vibration at 93 cm⁻¹, with the largest move of an atom taken as 0.1 Å, the first-order changes of length include −0.02 to +0.02 Å for Zn–O (1.97 to 1.98 Å long).", "With a least direct gap of only 1.95 eV in r²SCAN, the Raman strengths are rough, and in our test a gap of 1.2 eV gave ZnO the wrong strongest line. They grow fast as a gap narrows, so any error in the gap shows in them, and a laser of 2.33 eV that is near the real gap, or above it, gives other strengths, by resonance.", "Polar modes are given at their transverse frequencies, with only the Raman area that is scattered within about 15 cm⁻¹ of those. Their longitudinal and oblique waves scatter at other frequencies, up to 630 cm⁻¹, and are left out of the lines, the total and the shares.", "A separate calculation of its harmonic spectrum, by frozen waves, found no imaginary mode at its own wavevectors."]}, "run_times": {"this_property": ["r²SCAN DFPT Γ-point phonons, permittivity and Born charges with their ground state (16 atoms, 96 k-points, further k-points of its own for the field's response): 77 s on 16 vCPUs (AMD EPYC).", "r²SCAN DFPT Raman tensors and χ⁽²⁾ with their ground state (16 atoms, 80 k-points, 210-point k-mesh for the density and further k-points of its own for the field's response): 4.7 min on 16 vCPUs (AMD EPYC).", "Together these used 95 vCPU-minutes."]}}